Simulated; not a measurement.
{"reaction": "TiMe4 + H2S → TiMe3(SH) + CH4", "what": "Exchange of Me in tetramethyltitanium with H2S, in the gas", "ligands": {"Me": "methyl", "SH": "sulfanyl"}, "about": "Each species is calculated as one uncharged molecule in vacuum, in its lowest form found, whatever its form in a real solid, liquid or vapour. Molecules are chosen to fill series, and some have never been made.", "series": ["Exchange of Me in MMe4 with H2S, in the gas", "Exchange of X in TiX4 with H2S, in the gas", "Exchange of Me in TiMe4 with a co-reactant, in the gas"], "method": {"program": "The DFT code, in Gaussian basis sets, with all electrons and scalar relativity (X2C).", "structures": "Shapes, conformers and spins were searched with the learned potential OrbMol-v2. The lowest few of each spin were then relaxed in PBE0-D3(BJ), which also gave the harmonic vibrations. That used x2c-TZVPPall on C and H, and the energies' basis on other atoms.", "energies": "Single points on those structures, each with a search for lower electronic states, in x2c-TZVPPall (quadruple zeta from K on) with added diffuse functions, and with no counterpoise correction. Open shells are unrestricted, and so is a singlet where that lowers it. Each species has the spin that is lowest in ωB97M-V, which is the main method. ωB97M(2) is a double hybrid.", "CCSD(T)": "On restricted Hartree–Fock orbitals, in x2c-TZVPPall, plus MP2's change on going to x2c-QZVPPall with added diffuse functions. Hf to Hg instead have cc-pwCVTZ-PP and cc-pwCVQZ-PP, with core potentials. The valence is correlated, with any shells just under it, and the rest is frozen. It isn't extrapolated to a complete basis.", "thermal_terms": "An ideal gas at 1 bar, of rigid rotors with PBE0-D3(BJ)'s unscaled harmonic vibrations. The entropy of modes under about 100 cm⁻¹ is damped by Grimme's formula. Only one conformer counts, so entropies and free energies of floppy molecules are rough. All the methods share these terms, and the spin–orbit shift.", "charges_and_bond_orders": "Intrinsic charges and spin populations come from the DFT code's own form of intrinsic atomic orbitals, and bond orders are Wiberg–Mayer indices in similar orbitals.", "spin_orbit_coupling": "Only degenerate radicals' first-order lowering is counted, from their PBE0 orbitals, or for a free atom from the DFT code's built-in PBE atom."}, "check_against_measurements": "This reaction counts as unchecked, as the check had too few cases like it. On 30 measured exchange enthalpies (nearly all the mean, per ligand, of replacing all of a centre's halides, methyls or hydrides with HF or water), ωB97M-V is off by a mean of 5 kJ/mol (11%), and passes the marks that were set beforehand.", "check_of_the_search": "Of 139 random reactions that were searched again, with 2.5 times the effort and other random starts, 0 of 263 species and 2 of 32 saddles came out over 4 kJ/mol lower. The largest fall in a barrier was 41 kJ/mol (13%). The reaction enthalpies moved by a mean of 0.1 kJ/mol (0.04%). That leaves out 1 whose repeat hadn't ended.", "products_less_reactants": {"enthalpy_at_298_K_kJ_per_mol": {"ωB97M-V": -130.2, "PBE0-D3(BJ)": -135.8, "r²SCAN-D4": -139.7, "ωB97M(2)": -140.2, "CCSD(T)": -136.8}, "agreement": "The 5 values agree on its sign. They span 10 kJ/mol, or 8% of ωB97M-V's.", "its_parts_kJ_per_mol": {"ωB97M-V electronic energy": -141.2, "spin–orbit shift": 0.0, "PBE0-D3(BJ) zero-point energy": 11.2, "heating to 298 K": -0.2}, "PBE0-D3(BJ)_entropy_at_298_K_J_per_mol_K": 13, "ωB97M-V_Gibbs_energy_at_1_bar_kJ_per_mol": {"298 K": -134, "500 K": -136, "700 K": -138}, "D3(BJ)_dispersion's_part_of_PBE0's_value_kJ_per_mol": -1.4}, "barrier": {"path": "One step, in the reactant's spin, in which one molecule of the co-reactant binds to the centre, and passes a hydrogen to the leaving ligand's donor atom. No other mechanism was searched, and one may be faster. Any complex of the two reactants isn't calculated here. Where a Lewis acid meets a base such as NH3 or H2O, the barrier from their complex can be higher by 100 kJ/mol or more.", "search": "It's the lowest found in 16 tries with the learned potential OrbMol-v2, refined in PBE0-D3(BJ). Only the potential's own saddle, which lies close by, was followed downhill to both sides.", "check_against_measurements": "This kind of step is unchecked, as the check had no such case. A check on 9 measured activation energies (of β-hydride elimination from alkyls of B, Al and Ga, and of the decay of SiH4, Si2H6 and GeH4) missed its marks, as only 5 gave a saddle in PBE0. With ωB97M-V added for such saddles, 9 of the same cases give one, and ωB97M-V is off by a mean of 10 kJ/mol (6.3%), and most on Si2H6, whose saddle lies under its products. Its changes between like molecules are 83% off, and too few are clear for a verdict.", "from_the_separate_reactants_to_the_saddle_without_tunnelling": {"enthalpy_at_298_K_kJ_per_mol": {"ωB97M-V": 44.6, "PBE0-D3(BJ)": 25.8, "r²SCAN-D4": 25.4, "ωB97M(2)": 39.0, "CCSD(T)": 36.3}, "agreement": "The 5 values agree on its sign. They span 19 kJ/mol, or 43% of ωB97M-V's.", "its_parts_kJ_per_mol": {"ωB97M-V electronic energy": 44.0, "spin–orbit shift": 0.0, "PBE0-D3(BJ) zero-point energy": 6.3, "heating to 298 K": -5.7}, "PBE0-D3(BJ)_entropy_at_298_K_J_per_mol_K": -146, "ωB97M-V_Gibbs_energy_at_1_bar_kJ_per_mol": {"298 K": 88, "500 K": 117, "700 K": 144}, "D3(BJ)_dispersion's_part_of_PBE0's_value_kJ_per_mol": -15.2}, "saddle_in_PBE0-D3(BJ)": {"imaginary_wavenumber_cm⁻¹": 691, "breaking": [{"bond": "S–H", "length_Å": 1.53, "order": 0.6}, {"bond": "Ti–C", "length_Å": 2.22, "order": 0.55}], "forming": [{"bond": "C–H", "length_Å": 1.578, "order": 0.28}, {"bond": "Ti–S", "length_Å": 2.708, "order": 0.29}], "moving_hydrogen's_intrinsic_charge_e": 0.14, "centre's_intrinsic_charge_e": 1.43, "atoms_Å": "Ti 0.000 0.000 0.000; C -1.071 1.096 1.379; H -1.306 0.493 2.263; H -0.488 1.967 1.691; H -2.010 1.430 0.929; C 1.817 1.010 0.118; H 1.648 2.059 -0.151; H 2.233 0.978 1.129; H 2.553 0.591 -0.576; C 1.026 -1.891 0.548; H 1.579 -1.503 1.409; H 1.695 -1.894 -0.321; H 0.784 -2.934 0.766; C -0.483 0.365 -1.970; H 0.178 1.133 -2.381; H -0.376 -0.547 -2.566; H -1.520 0.706 -2.036; S -2.048 -1.761 0.195; H -0.548 -1.923 0.450; H -1.891 -2.311 -1.019"}}, "rates": {"method": "Transition-state theory for this one path, with no tunnelling or recrossing, for a free precursor molecule in 100 Pa of the co-reactant. It's capped where the step or its reverse would outrun the collisions of hard spheres 5 Å across. Where the two bind by over about 90 kJ/mol, most of the precursor can be held as their complex, and reacts more slowly than this. It's the forward rate alone, in the high-pressure limit, so a small molecule at a reactor's pressure can be far slower, and a surface far faster. The rates aren't checked against measurements, and an error of 10 kJ/mol changes one 8-fold at 300 °C. The methods share their entropies, whose error can be tenfold too, and isn't in the spread.", "200 °C": {"log10_of_the_rate_per_s": {"ωB97M-V": -2.5, "PBE0-D3(BJ)": -0.4, "r²SCAN-D4": -0.4, "ωB97M(2)": -1.9, "CCSD(T)": -1.6}, "spread_across_methods_in_powers_of_ten": 2.1, "in_ωB97M-V": {"set_by": "the saddle", "ΔH_kJ_per_mol": 45, "log10_of_the_prefactor_of_exp(−ΔH/RT)_per_s": 2.5}}, "300 °C": {"log10_of_the_rate_per_s": {"ωB97M-V": -1.5, "PBE0-D3(BJ)": 0.2, "r²SCAN-D4": 0.3, "ωB97M(2)": -1.0, "CCSD(T)": -0.7}, "spread_across_methods_in_powers_of_ten": 1.7, "in_ωB97M-V": {"set_by": "the saddle", "ΔH_kJ_per_mol": 45, "log10_of_the_prefactor_of_exp(−ΔH/RT)_per_s": 2.6}}, "400 °C": {"log10_of_the_rate_per_s": {"ωB97M-V": -0.8, "PBE0-D3(BJ)": 0.7, "r²SCAN-D4": 0.7, "ωB97M(2)": -0.3, "CCSD(T)": -0.1}, "spread_across_methods_in_powers_of_ten": 1.5, "in_ωB97M-V": {"set_by": "the saddle", "ΔH_kJ_per_mol": 46, "log10_of_the_prefactor_of_exp(−ΔH/RT)_per_s": 2.8}}}, "species": [{"species": "TiMe4", "name": "tetramethyltitanium", "formula": "C4H12Ti", "spin": "singlet", "starts_relaxed": {"by the learned potential": 16, "by DFT, until clearly higher": 1}, "in_PBE0-D3(BJ)": {"bonds_to_the_centre": [{"ligand": "Me", "count": 4, "distances_Å": {"Ti–C": 2.063}, "bond_order": 0.9, "relaxed_force_constant_N_per_m": 195, "ligand's_intrinsic_charge_e": -0.36}], "angles_degrees": {"C–Ti–C": [109, 110]}, "centre's_charge_e": {"intrinsic": 1.45, "Bader": 1.96}, "dipole_moment_D": 0.01, "highest_filled_level_eV": -7.53, "orbital_gap_eV": 6.23, "zero_point_energy_kJ_per_mol": 356.3, "entropy_at_298_K_J_per_mol_K": 414, "strongest_harmonic_infrared_bands_[cm⁻¹,km/mol]": [[595, 367], [1141, 63], [1405, 34], [1414, 9], [3108, 55]], "atoms_Å": "Ti 0.000 0.000 0.000; C -1.450 0.609 1.335; H -1.311 0.111 2.301; H -1.393 1.692 1.488; H -2.447 0.362 0.954; C 1.651 1.224 0.182; H 1.482 2.171 -0.341; H 1.852 1.437 1.237; H 2.533 0.739 -0.251; C 0.549 -1.945 0.411; H 1.333 -1.964 1.176; H 0.932 -2.432 -0.492; H -0.311 -2.516 0.778; C -0.730 0.121 -1.926; H 0.089 0.306 -2.629; H -1.225 -0.815 -2.205; H -1.454 0.939 -2.009"}}, {"species": "H2S", "name": "hydrogen sulfide", "formula": "H2S", "smiles": "S", "spin": "singlet"}, {"species": "TiMe3(SH)", "name": "trimethyl(sulfanyl)titanium", "formula": "C3H10STi", "spin": "singlet", "starts_relaxed": {"by the learned potential": 24, "by DFT, until clearly higher": 3}, "in_PBE0-D3(BJ)": {"bonds_to_the_centre": [{"ligand": "Me", "count": 3, "distances_Å": {"Ti–C": 2.052}, "bond_order": 0.9, "relaxed_force_constant_N_per_m": 200, "ligand's_intrinsic_charge_e": -0.34}, {"ligand": "SH", "count": 1, "distances_Å": {"Ti–S": 2.305}, "bond_order": 1.01, "relaxed_force_constant_N_per_m": 182, "ligand's_intrinsic_charge_e": -0.36}], "angles_degrees": {"C–Ti–C": [106, 108], "C–Ti–S": [111, 113]}, "centre's_charge_e": {"intrinsic": 1.37, "Bader": 1.94}, "dipole_moment_D": 1.63, "highest_filled_level_eV": -7.46, "orbital_gap_eV": 5.58, "zero_point_energy_kJ_per_mol": 290.0, "entropy_at_298_K_J_per_mol_K": 446, "strongest_harmonic_infrared_bands_[cm⁻¹,km/mol]": [[577, 208], [594, 83], [1142, 36], [1407, 25], [3115, 22]], "atoms_Å": "Ti 0.000 0.000 0.000; C 0.154 1.325 -1.560; H 0.336 0.787 -2.496; H 0.981 2.020 -1.388; H -0.777 1.894 -1.649; C -0.455 1.117 1.659; H -1.286 1.794 1.431; H -0.747 0.456 2.482; H 0.410 1.709 1.974; C -1.588 -1.242 -0.392; H -1.736 -1.953 0.427; H -1.431 -1.796 -1.323; H -2.492 -0.632 -0.495; S 1.981 -1.140 0.297; H 1.332 -2.275 -0.031"}}, {"species": "CH4", "name": "methane", "formula": "CH4", "smiles": "C", "spin": "singlet"}], "run_times": ["search over shapes, conformers and spins, with the learned potential OrbMol-v2, 4 runs (3 to 17 atoms): 17 to 62 s each on 4 vCPUs (AMD EPYC).", "PBE0-D3(BJ) relaxations and vibrations, in the DFT code, 2 runs (15 to 17 atoms): 216 to 221 s each on 8 vCPUs (AMD EPYC).", "single points in four functionals, with PBE0's charges and bond orders, in the DFT code, 3 runs (15 to 20 atoms): 95 to 465 s each on 8 vCPUs (AMD EPYC, Intel Xeon).", "PBE0-D3(BJ) relaxations and vibrations, in the DFT code, 2 runs (3 to 5 atoms): 7 to 8 s each on 4 vCPUs (AMD EPYC).", "single points in four functionals, with PBE0's charges and bond orders, in the DFT code, 2 runs (3 to 5 atoms): 10 to 14 s each on 4 vCPUs (AMD EPYC).", "CCSD(T) in a triple-zeta basis, and MP2 in a quadruple-zeta one, in the DFT code, 3 runs (15 to 20 atoms): 105 to 478 s each on 16 vCPUs (AMD EPYC).", "CCSD(T) in a triple-zeta basis, and MP2 in a quadruple-zeta one, in the DFT code, 2 runs (3 to 5 atoms): 5 to 7 s each on 4 vCPUs (AMD EPYC).", "search for the saddle point, with the learned potential OrbMol-v2 (20 atoms): 465 s on 4 vCPUs (AMD EPYC).", "PBE0-D3(BJ) saddle search and vibrations, in the DFT code (20 atoms): 140 s on 8 vCPUs (AMD EPYC)."]}